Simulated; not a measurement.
{"formula": "CaCr2Al10", "space_group": "P4/nmm", "property": "surface energy and work function", "of": {"face": "(2 1 0)", "terminations": ["2 Al, with 4 Al at 0.33 Å beneath it as cut", "CrAl3, with 2 Ca at 0.12 Å beneath it as cut"]}, "method": {"name": "r²SCAN on a slab", "program": "dft", "known_error": "In our r²SCAN tests on four faces of Fe and Ni, work functions were 0.25 to 1.0 eV too low, and Fe's mean surface energy matched measurement; other magnets' are untested."}, "notes": ["The slab was started in the crystal's magnetic order, and no other was tried at the face.", "The surface stress is rough: in our test on one face of a metal, it went from 0.8 to 1.9 N/m with the mesh and the thickness.", "The moments are sizes, for each element's outermost atoms, however deep those lie. Each is within a sphere whose radius is about 0.4 of its atom's shortest bond, so a change in that bond at the face changes the value by that alone.", "The cut breaks 28.1 Al–Al (2.64 to 3.17 Å), 13.4 Ca–Al (3.18 to 3.58 Å), 10.7 Cr–Al (2.56 to 2.78 Å) and 4.0 Ca–Cr (3.37 to 3.61 Å) bonds per nm², for the two new faces together.", "The slab's two sides differ, so its energy and stress are their means, and any pair of numbers is in the order of the terminations.", "The slab is bare and stoichiometric. A learned potential (PET-OMat) chose its cut and starting positions, from which r²SCAN relaxed it, with its middle held. A reconstruction may have been missed, and no other thickness was tried.", "The remaining notes are on the crystal's structure and ground state.", "r²SCAN puts the magnetic metals Cr, Fe and Co too low in energy beside many of their compounds, so one that has been made can seem unstable, most of all where that element is among its competing phases.", "r²SCAN can give a metal moments that are too large, or that the real one lacks, and can choose the wrong order."], "caution": "Some of these results are doubtful; see the notes after them.", "values": {"mean_surface_energy_J_per_m2": 1.29, "work_function_eV": [4.31, 3.67], "mean_tensile_surface_stress_averaged_over_directions_N_per_m": 0.7, "outer_atoms_move_out_from_slab_middle_A": [{"Al": -0.01}, {"Al": {"least": -0.18, "greatest": 0.11}, "Cr": 0.03}], "moment_within_spheres_of_topmost_atoms_μB": [{"Cr": 3.27}, {"Cr": 3.47}], "their_moment_within_spheres_in_the_crystal_μB": [{"Cr": 2.4}, {"Cr": 2.4}]}, "structure": {"origin_choice": 2, "cell": {"a": 12.91, "c": 5.185}, "sites": [["Ca", "2a", 0.75, 0.25, 0], ["Ca", "2c", 0.25, 0.25, 0.4873], ["Cr", "8i", 0.25, 0.5091, 0.7501], ["Al", "8g", 0.0753, 0.9247, 0], ["Al", "8h", 0.136, 0.864, 0.5], ["Al", "8i", 0.25, 0.0085, 0.2523], ["Al", "8j", 0.0758, 0.0758, 0.5183], ["Al", "8j", 0.1397, 0.1397, 0.9748]], "relaxed_in": "r²SCAN", "starting_structure": "a calculated one from the Materials Project", "slab": {"atoms": 104, "thickness_A": 11.5, "surface_cell": {"a": 5.19, "b": 28.87, "gamma": 90.0}}}, "ground_state": {"method": "r²SCAN", "program": "dft", "energy_above_hull_meV_per_atom": 16, "magnetic_order": "antiferromagnetic"}, "notes_on_the_results": {"notes": ["Another cut of this face gives 1.27 J/m².", "Another cut of this face, which the learned potential puts about as low or lower, wasn't calculated to the end or failed a check.", "The remaining notes are on the crystal's structure and ground state.", "Against the structure on which the magnetic orders were first compared, the lowest one's relaxation shifts atoms by up to 0.06 Å."]}, "run_times": {"this_property": ["The learned potential PET-OMat, first guess at the structure, which DFT may not use (52 atoms): 9 s on 4 vCPUs (AMD EPYC).", "The learned potential PET-OMat, screening and relaxations of candidate slabs, 5 runs: from 9 s (at most 96 atoms) to 5.7 min (at most 200 atoms, 8 faces) on 16 vCPUs (AMD EPYC), summing to 10 min.", "r²SCAN relaxation in a fixed cell, 6 runs (spin-polarised, cell with vacuum): from 78 s (52 atoms, 21 k-points, 4 steps) to 8.0 min (104 atoms, 14 k-points, 7 steps) on 16 vCPUs (AMD EPYC), summing to 25 min.", "r²SCAN single point, 9 runs (spin-polarised): from 1.8 min (52 atoms, 55 k-points, cell with vacuum) to 7.0 min (104 atoms, 22 k-points, cell with vacuum) on 16 vCPUs (AMD EPYC), summing to 34 min.", "Together these used 19 vCPU-hours.", "These runs were for 6 cuts of its faces together."]}}